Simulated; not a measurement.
{"material": "amorphous As₄₀Ge₁₉Se₄₁", "family": "infrared chalcogenide glasses", "design": {"base": "Se", "second": "Ge", "second_percent": 19, "third": "As", "third_percent": 40, "fourth": null, "fourth_percent": 0}, "nominal_atomic_percent": {"As": 40.0, "Ge": 19.0, "Se": 41.0}, "method": "A learned potential (a NEP) cooled 6 melts of about 100 atoms (starting temperature 1200 K) at 0.7 K/ps, under 0.3 GPa, and another, PET-MAD, annealed them. r²SCAN+rVV10 then relaxed each glass's atoms and volume at 0 K. The melts were cooled under a load, which was chosen to bring six trial glasses near their measured densities. So fast a quench leaves more disorder than a real glass has, and the composition may really crystallise or unmix. VASP then calculated the cells in r²SCAN+rVV10 at one k-point, without spin. A cell counts as relaxed if no force is over 0.15 eV/Å. A learned potential proposes how the ions follow a strain or a field, and directions in which it slides are pinned. That can leave one cell's modulus a fifth too high. The moduli are Voigt's averages, an upper bound. Neighbours are counted within 0.4 Å of the sum of their covalent radii but not across four-membered rings, and their means are over the atoms. The mean bond length averages each kind of bond's median. The formation energy is from the elements' crystals and molecules, whose runs had their own cutoff and k-meshes, with no correction. The electrons' responses are plain r²SCAN's. The spectrum is of independent electrons on a finer mesh, with the empty bands raised by HSE06's shift. Tauc's line is fitted where α is 100,000 to 400,000 per cm. The index is at 1550 nm, from that spectrum alone. The index leaves out the defects' absorption, below the Tauc gap or under 0.25 eV in r²SCAN. A nearly gapless cell's index can be a fifth from the others'.", "check_against_measurements": {"summary": "Against measurements on chalcogenide films and glasses, this method's mean error, and its root-mean-square error in a change, were: density 3% low and 4% (32 cases, and 1 with no value); Young's modulus 14% low and 20% (32 cases); index 7% high and 11% (18 cases); dielectric constant κ 4% high and 24% (8 cases, and 2 with no value); Tauc gap 22% low and 29% (27 cases). Over amorphous materials of all sorts, they were 1% high and 2% for 50 bond lengths, and 1% high and 13% for 53 coordination numbers. Between like materials the Tauc gap did no better than predicting no change. There were too few cases to judge dielectric constant κ. No formation energy or thermal conductivity was compared.", "properties": {"density": {"bar": "met", "least_change_taken_as_resolved": "10%"}, "Young's modulus": {"bar": "missed, with an error in a change of 20%, against a bar of 13% and 44% for predicting no change", "least_change_taken_as_resolved": "22%"}, "refractive index": {"bar": "missed, with an error in a change of 11%, against a bar of 3.5% and 22% for predicting no change", "least_change_taken_as_resolved": "13%"}, "mean bond length": {"bar": "missed, with an error in a change of 2.7% among films, against a bar of 2% and 22% for predicting no change", "least_change_taken_as_resolved": "4%"}, "mean coordination number": {"bar": "missed, with an error in a change of 13% (15% among films), against a bar of 10% and 69% for predicting no change", "least_change_taken_as_resolved": "17%"}}, "failed": {"Tauc gap, between like materials": "an error in a change of 29%, against a bar of 9% and 24% for predicting no change"}}, "remarks": ["Tauc's line is fitted to the cells' mean r²SCAN spectrum of independent electrons, raised by that much, where α is 100,000 to 400,000 cm⁻¹."], "density_g_per_cm3": {"mean": 4.456, "standard_error": 0.025, "cells": 6}, "youngs_modulus_gpa": {"mean": 20.004, "standard_error": 0.884, "cells": 6}, "refractive_index": {"mean": 3.011, "standard_error": 0.012, "cells": 4}, "static_dielectric_constant": {"mean": 11.644, "standard_error": 0.184, "cells": 3}, "tauc_gap_ev": {"mean": 1.313, "standard_error": 0.027, "cells": 4}, "mean_coordination": {"mean": 2.777, "standard_error": 0.006, "cells": 6}, "mean_bond_length_angstrom": {"mean": 2.436, "standard_error": 0.001, "cells": 6}, "formation_energy_ev_per_atom": {"mean": -0.053, "standard_error": 0.004, "cells": 6}, "reuss_lower_bound_on_youngs_modulus_gpa": 16.272, "neighbours": {"As": {"As": {"number": 1.8, "median_distance_angstrom": 2.498}, "Ge": {"number": 0.475, "median_distance_angstrom": 2.472}, "Se": {"number": 0.742, "median_distance_angstrom": 2.422}}, "Ge": {"As": {"number": 1.0, "median_distance_angstrom": 2.472}, "Ge": {"number": 0.088, "median_distance_angstrom": 2.464}, "Se": {"number": 2.807, "median_distance_angstrom": 2.389}}, "Se": {"As": {"number": 0.724, "median_distance_angstrom": 2.422}, "Ge": {"number": 1.301, "median_distance_angstrom": 2.389}}}, "spectrum": {"note": "Near and below the gap it includes the defect states that so fast a quench leaves.", "photon_energy_ev": [0.3, 0.8, 1.3, 1.8, 2.3, 2.8, 3.3, 3.8, 4.3], "epsilon_2": [0.0, 0.432, 1.027, 2.255, 4.568, 7.096, 8.466, 9.146, 10.059]}, "notes_on_the_results": {"remarks": ["Cell 2 gave no response to a field. Its gap in r²SCAN is under 0.25 eV, which is too narrow for a finite field.", "HSE06's highest filled and lowest empty levels at Γ, which may be a defect's, lie 0.98, 0.26, 1.05, 0.90 eV apart in the cells. It puts the six levels on each side of the gap 0.43 eV further apart, on average, than r²SCAN does.", "The cells' own indices are 2.993, 2.999, 3.046, 3.006, and those cells' mean density is 4.427 g/cm³."]}, "run_times": ["melt and quench on a learned NEP in LAMMPS, and an anneal on PET-MAD-S 1.6, 6 runs (100 atoms): 709 to 776 s each on 4 vCPUs (Intel Xeon).", "r²SCAN+rVV10 relaxation in VASP, 6 runs (100 atoms): 490 to 795 s each on 16 vCPUs (AMD EPYC, Intel Xeon).", "r²SCAN response to a field in VASP, 3 runs (100 atoms): 1,829 to 3,075 s each on 16 vCPUs (AMD EPYC).", "r²SCAN+rVV10 force constants in VASP, 3 runs (100 atoms): 627 to 755 s each on 16 vCPUs (AMD EPYC, Intel Xeon).", "r²SCAN+rVV10 elastic constants in VASP, 6 runs (100 atoms): 682 to 1,736 s each on 16 vCPUs (AMD EPYC, Intel Xeon).", "HSE06 levels in VASP, 4 runs (100 atoms): 254 to 1,642 s each on 16 vCPUs (AMD EPYC).", "r²SCAN optical spectrum in VASP, 4 runs (100 atoms): 360 to 737 s each on 16 vCPUs (AMD EPYC, Intel Xeon).", "r²SCAN response to a field in VASP, with no result: 88 s on 16 vCPUs (Intel Xeon)."]}